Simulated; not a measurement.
{"formula": "LiScIn4S8", "space_group": "R3m", "property": "Bader charges", "method": {"name": "r²SCAN, with Bader's analysis of the density", "program": "our DFT code", "known_error": "In our tests on over 100 crystals, our DFT code's and VASP's mean charges of an element differed by 0.01 e in the median, and by about 0.3 e at most, in perchlorates, where our DFT code's match a calculation with all the electrons."}, "notes": ["Sites are numbered by element in the order of the structure's list, and are given only where an element's atoms differ by 0.05 e or more.", "A Bader charge is not an oxidation state: in a salt it's usually smaller, and in an alloy it also counts how the atoms share the space.", "Our own script averages the atoms' charges, and gives any maximum of the density on a bond between two like atoms of a non-metal or metalloid to those atoms.", "The remaining notes are on the crystal's structure and ground state.", "The gap in r²SCAN is typically 20 to 30% too narrow, by our tests."], "values": {"mean_charges_e": {"Li": 0.89, "Sc": 1.9, "In": 1.45, "S": -1.07}, "charges_of_unlike_sites_e": {"In1": 1.39, "In2": 1.46, "S1": -1.04, "S2": -0.97, "S3": -1.04, "S4": -1.15}, "mean_basin_volumes_Å3": {"Li": 3.7, "Sc": 10.2, "In": 16.2, "S": 29.3}}, "structure": {"cell": {"a": 7.642, "c": 18.596}, "sites": [["Li", "3a", 0, 0, 0], ["Sc", "3a", 0, 0, 0.3671], ["In", "3a", 0, 0, 0.7525], ["In", "9b", 0.1587, 0.8413, 0.2116], ["S", "3a", 0, 0, 0.1318], ["S", "3a", 0, 0, 0.6167], ["S", "9b", 0.1537, 0.8463, 0.4604], ["S", "9b", 0.1738, 0.8262, 0.9588]], "relaxed_in": "r²SCAN", "starting_structure": "a calculated one from the Alexandria database"}, "ground_state": {"method": "r²SCAN", "program": "our DFT code", "energy_above_hull_meV_per_atom": 12, "magnetic_order": "none"}, "run_times": {"this_property": ["Our DFT code, r²SCAN single point with Bader charges (14 atoms, 5×5×5 k-mesh): 34 s on 4 vCPUs (Intel Xeon)."]}}